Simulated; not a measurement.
{"formula": "Na2N2O3·H2O", "space_group": "Pbcm", "property": "effective masses", "method": {"name": "r²SCAN without spin–orbit coupling or phonons, as the bare bands' conductivity masses, averaged over each edge's carriers at 300 K", "program": "The DFT code and BoltzTraP2 26.3.1"}, "notes": ["A carrier's mass is the harmonic mean over directions.", "The distance to the next band is the least at one k-point, among the states within 0.1 eV of the edge.", "Coordinates of k are in the reciprocal axes of the conventional cell.", "The remaining notes are on the crystal's structure and ground state.", "The gap in r²SCAN is typically 20 to 30% too narrow, by our tests."], "caution": "Some of these results are doubtful; see the notes after them.", "structure": {"cell": {"a": 6.312, "b": 9.654, "c": 6.644}, "sites": [["Na", "4a", 0, 0, 0], ["Na", "4c", 0.3311, 0.25, 0], ["N", "4d", 0.3861, 0.5244, 0.25], ["N", "4d", 0.4266, 0.973, 0.25], ["H", "8e", 0.1765, 0.7229, 0.6052], ["O", "4c", 0.9241, 0.25, 0], ["O", "4d", 0.2353, 0.4275, 0.25], ["O", "4d", 0.2641, 0.0574, 0.25], ["O", "4d", 0.3924, 0.8392, 0.25]], "relaxed_in": "r²SCAN", "starting_structure": "a measured one from the Crystallography Open Database"}, "values": {"electron_mass_mₑ": 8.0, "electron_masses_by_direction_mₑ": {"along b": 5.2, "along c": 6.7, "along a": 29}, "electron_density_of_states_mass_mₑ": 15, "effective_density_of_conduction_states_at_300_K_per_cm3": 1.4e+21, "conduction_bottom_at": "near k = (0.43, 0.01, 0.3)", "distance_to_the_next_conduction_band_eV": 0.0, "hole_mass_mₑ": 4.7, "hole_masses_by_direction_mₑ": {"along c": 2.1, "along b": 8.6, "along a": 24}, "hole_density_of_states_mass_mₑ": 5.3, "effective_density_of_valence_states_at_300_K_per_cm3": 3e+20, "valence_top_at": "Γ", "distance_to_the_next_valence_band_eV": 0.0}, "ground_state": {"method": "r²SCAN", "program": "dft", "energy_above_hull_meV_per_atom": 152, "magnetic_order": "none"}, "notes_on_the_results": {"on_the_method": {"known_error": "We have no test on bands as narrow as its electrons' and holes', whose masses depend strongly on the functional, and whose real carriers often hop as small polarons."}}, "run_times": {"this_property": ["r²SCAN single point with band energies, 5 runs (40 atoms, 24 k-points): from 10 s (bands at 36 k-points) to 35 s (bands at 320 k-points) on 16 vCPUs (AMD EPYC), summing to 2.1 min.", "r²SCAN single point with band energies (40 atoms, 24 k-points, bands at 2 k-points): 12 s on 4 vCPUs (AMD EPYC).", "BoltzTraP2, band interpolation and Boltzmann transport (40 atoms, 8 bands, 466 irreducible k-points): 6 s on 4 vCPUs (AMD EPYC).", "Together these used 35 vCPU-minutes."]}}